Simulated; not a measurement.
{"fragment": "Co(tmeda)(C2H5)Cl", "formula": "CoC8H21N2Cl", "abbreviations": {"tmeda": "tetramethylethylenediamine, C6H16N2"}, "face": "Co(0001)", "about": "Part of a network of reactions for the thermal atomic layer deposition of Co on itself. The slab was cut from the crystal at rev-vdW-DF2's lattice (a = 2.478, c = 4.003 Å), and is 6.0 Å thick, with its lowest 50% of atoms held. It's a magnet in rev-vdW-DF2, with up to 1.7 μB on an atom, and the learned potentials that proposed its structures take no spin. In rev-vdW-DF2's tests of this slab with Cl, CO and an adatom, a finer k-mesh than the energies' moved an energy of adsorption by up to 0.02 eV (1.2%), a wider cell (where the site was the same) by 0.01 eV (0.7%), and more held layers by 0.02 eV (0.9%), where the percentages are of those energies' mean size. r²SCAN+rVV10 makes the clean slab a stronger magnet than rev-vdW-DF2 does (1.80 μB an atom against 1.67), and can stand apart on it: counted from CH₄ and H₂, it puts a C atom 0.67 eV higher, against at most 0.13 on the pure metals without spin.", "method": "Plane-wave PAW DFT. rev-vdW-DF2 made the structures and vibrations, from starts that learned potentials proposed, and r²SCAN+rVV10, optB88-vdW and RPBE are single points on those structures. optB88-vdW is close kin to rev-vdW-DF2, so their agreement shows little, and RPBE has no dispersion, so it binds large fragments too weakly. A star marks what is adsorbed. Each fragment is alone in its cell on a clean face, where a film that grows is crowded and rough. Energies are electronic, with no zero-point energy unless they say so. The slab is Co100, with its lowest 50 atoms held, in a cell of 1.33 nm² by 25 Å, with a dipole correction. Its k-mesh is 2×2 shifted for structures and 2×2 shifted for energies, which are extrapolated from a Gaussian smearing of 0.2 eV. Each energy had a search for lower electronic states. rev-vdW-DF2's also tested for a magnet, and the other methods have spin only where it found one. Free molecules and solids were relaxed in rev-vdW-DF2 too, in cells and meshes of their own, and each method has one cutoff for them and the slab. Atoms count as bonded within 1.22 times the sum of their covalent radii plus 0.1 Å, and hollows of different stacking aren't told apart. Wavenumbers are with the slab held still, so by the reduced mass the stretch of a bond to one of its atoms is too low, by up to about half where that atom is much the lighter.", "search": "The learned potential PET-MAD relaxed 112 starts, which were made by docking it at random sites. It then tried 96 changes to the lowest. Another learned potential relaxed 144 more starts. DFT relaxed 6 of the proposed structures. Its state came from none of those searches' starts, but from a second search or a saddle's descent.", "known_errors": ["Against 9 binding energies of H, O and small molecules on Ru, Rh and Ir, derived from measurements, the mean absolute error was 0.33 eV (29% of the mean size) in rev-vdW-DF2, 0.49 (43%) in r²SCAN+rVV10, 0.33 (29%) in optB88-vdW and 0.29 (25%) in RPBE. In rev-vdW-DF2, all of them were too strong. RPBE's error is mostly that of NH₃ and two alkanes, which it binds too weakly or not at all. In rev-vdW-DF2, 7 differences between them of over 0.2 eV (0.61 on average) were 25% off, and 100% had the right sign. So rev-vdW-DF2 missed our pass mark (0.2 eV and 25%, with differences under 50% off and 85% right in sign). Trends between faces are barely tested. No measured case had a halogen, a precursor or a large ligand, or was on Mo or a compound.", "In all 26 whole reactions that were checked against tabulated enthalpies (of metal halides, carbonyls and RuO₄), all four methods put the way from the gaseous precursor to the film too far uphill, by a mean 1.6 to 1.9 eV a molecule (47% to 57% of the mean size). Their spread doesn't show this error, and how it's shared among the steps is unknown.", "A random 75 early fragments were searched again, about three times as hard and from another seed. In rev-vdW-DF2 that found a state over 0.1 eV lower (3% of a mean formation energy) in 6 of them, by at most 0.8 eV. The larger ones among them had had about 50 to 65 starts on PET-MAD, where later ones have 112."], "first_starts_that_became_something_else_on_PET-MAD": {"Co(CH3CH)(tmeda)* + Cl* + H*": 47, "Co(tmeda)(C2H5)* + Cl*": 9, "Co(CH2CH)(tmeda)* + Cl* + 2 H*": 7, "Co(tmeda)(CH3C)* + Cl* + 2 H*": 6, "others": 22}, "formation_energy_eV": {"reaction": "Co(solid) + 8 CH4(g) + 2 NH3(g) + HCl(g) → Co(tmeda)(C2H5)Cl* + 9 H2(g)", "rev-vdW-DF2": 5.27, "r²SCAN+rVV10": 5.35, "optB88-vdW": 5.0, "RPBE": 9.87, "range": "4.87 eV, 76% of their mean size (0.35 eV without RPBE)", "signs": "agree"}, "in_rev-vdW-DF2": {"bonded": "Co to 3 Co; C to 1 Co; Cl to 2 Co", "bonds_to_the_slab_Å": {"Co1–Co(s)": [2.22, 2.33, 2.45], "C2–Co(s)": [2.06], "Cl33–Co(s)": [2.38, 2.6]}, "own_bonds_Å": {"Co1–C2": 2.32, "Co1–H4": 1.84, "C2–C5": 1.54, "Co1–N13": 2.19, "C9–N13": 1.48, "N13–C14": 1.48, "N13–C18": 1.51, "C18–C21": 1.53, "C21–N24": 1.49, "N24–C25": 1.48, "N24–C29": 1.48, "Co1–Cl33": 2.4}, "bader_charge_e": -0.41, "bader_charges_e": {"Co1": 0.47, "C2": -0.28, "C5": 0.02, "C9": 0.3, "N13": -0.94, "C14": 0.29, "C18": 0.27, "C21": 0.29, "N24": -0.92, "C25": 0.29, "C29": 0.29, "Cl33": -0.57}, "work_function_eV": {"clean": 5.22, "with_it": 3.55}, "d_band_centre_of_the_bonded_atoms_when_clean_eV": -1.39, "moment_of_the_cell_μB": {"clean": 165.6, "with_it": 166.73}, "largest_move_of_a_slab_atom_Å": 0.23, "wavenumbers_cm-1": "54 55 62 69 89 96 99 109 135 136 140 155 167 175 191 203 206 214 225 237 254 284 293 314 331 341 356 373 425 431 453 482 516 613 738 791 833 937 955 960 969 972 998 1008 1034 1050 1077 1078 1119 1142 1158 1177 1186 1208 1216 1217 1243 1291 1321 1348 1367 1377 1380 1387 1400 1405 1413 1414 1417 1423 1425 1428 1437 1439 1443 1446 1455 1456 2494 2534 2797 2846 2855 2863 2872 2887 2895 2916 2937 2947 2977 2979 2981 2991 2992 2995 3013 3026 3039", "poses_and_their_eV_above_it_on_the_structures_mesh": [["Co to 3 Co; C to 1 Co; Cl to 2 Co", 0.0], ["Co to 3 Co; C to 1 Co; H to 1 Co; Cl to 3 Co", 0.08], ["Co to 2 Co; C to 1 Co; H to 1 Co; Cl to 3 Co", 0.19]], "structure_Å": "Co1 0.00 0.00 1.76; C2 -1.20 -1.97 2.00; H3 -2.33 -2.03 1.91; H4 -1.18 -1.07 2.69; C5 -0.78 -3.18 2.85; H6 0.31 -3.25 2.96; H7 -1.11 -4.13 2.39; H8 -1.24 -3.14 3.86; C9 0.76 -0.25 4.68; H10 0.26 -1.23 4.65; H11 1.47 -0.23 5.53; H12 0.00 0.53 4.82; N13 1.46 -0.01 3.40; C14 2.08 1.33 3.47; H15 2.79 1.41 4.31; H16 1.28 2.07 3.61; H17 2.59 1.57 2.52; C18 2.44 -1.14 3.12; H19 2.22 -1.94 3.85; H20 2.20 -1.55 2.12; C21 3.92 -0.78 3.16; H22 4.12 0.13 2.58; H23 4.24 -0.60 4.21; N24 4.79 -1.84 2.58; C25 6.18 -1.50 2.97; H26 6.29 -1.54 4.07; H27 6.88 -2.23 2.52; H28 6.44 -0.50 2.61; C29 4.47 -3.17 3.12; H30 5.23 -3.89 2.77; H31 3.49 -3.52 2.76; H32 4.48 -3.16 4.23; Cl33 -1.17 2.04 2.21; Co(s) -0.17 -1.90 0.22; Co(s) -1.43 0.23 -0.07; Co(s) 1.21 0.21 -0.09; Co(s) -2.61 2.37 0.07; Co(s) -0.09 2.35 0.12"}, "doubts": ["Some of these results are doubtful; see the notes after them."], "notes_on_the_results": {"doubts": ["In DFT 3 of its 6 starts didn't stay whole, and the lowest of those became Co(tmeda)(C2H5)* + Cl*, so this minimum may be a high and short-lived one, whose energy is no guide to how strongly the face binds it."]}, "run_times": ["a search for a fragment's poses with the learned potential PET-MAD (133 atoms): 2,623 s on 16 vCPUs (Intel Xeon).", "relaxations with a learned potential, and not DFT (133 atoms): 44 s on one shared H100.", "rev-vdW-DF2 relaxation of a slab, 7 runs (100 to 133 atoms): 225 to 2,792 s each on 16 vCPUs (AMD EPYC, AMD EPYC 9755, Intel Xeon).", "rev-vdW-DF2 single point on a slab, with a search for lower electronic states, 4 runs (100 to 133 atoms): 328 to 685 s each on 16 vCPUs (AMD EPYC, Intel Xeon).", "r²SCAN+rVV10 single point on a slab, with a search for lower electronic states, 2 runs (100 to 133 atoms): 779 to 836 s each on 16 vCPUs (AMD EPYC, Intel Xeon).", "optB88-vdW single point on a slab, with a search for lower electronic states, 2 runs (100 to 133 atoms): 289 to 576 s each on 16 vCPUs (AMD EPYC, Intel Xeon).", "RPBE single point on a slab, with a search for lower electronic states, 2 runs (100 to 133 atoms): 297 to 305 s each on 16 vCPUs (AMD EPYC).", "rev-vdW-DF2 force constants of an adsorbate by finite differences in the DFT code, 6 runs (133 atoms): 1,472 to 3,183 s each on 16 vCPUs (AMD EPYC, Intel Xeon)."]}